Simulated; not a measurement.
{"title": "Sb dissolved in NbC", "series": ["Guests in NbC, between the sites", "Guests in NbC, on the C site", "Guests in NbC, on the Nb site", "Sb in conducting carbides, between the sites", "Sb in conducting carbides, on a metal's site", "Sb in conducting carbides, on a non-metal's site"], "method": "Plane-wave PAW DFT in our DFT code, in a neutral periodic cell of the ideal crystal, of fixed size, at 0 K, with no zero-point energy or spin–orbit coupling. The learned potentials PET-MAD-S 1.6 and PET-OMat-S 1.0 proposed starting structures, and give none of the values. r²SCAN relaxed them with quicker settings: a 2×2×2 k-mesh, a smearing of 0.2 eV, coarser grids, larger cores for a host's late metals, and plane waves that fade out around 390 eV. r²SCAN's energies are single points at those structures, on a 5×5×5 mesh (interpolated from a coarser one) with that cutoff at 390 eV and a search for lower electronic and magnetic states, and are extrapolated from a smearing of 0.1 eV to none. PBEsol, RPBE and optB86b-vdW gave single points on the coarse mesh, with spin only where r²SCAN has moments and with those structures stretched to each one's own lattice, and take r²SCAN's correction for the mesh.", "definitions": "A solution energy is that of putting one guest atom in the crystal, and is positive where that costs energy. The guest comes from rhombohedral Sb. A removed host atom goes to a reservoir at either of two limits. Each is where the host meets that pure element (body-centred cubic Nb; diamond) or, if that comes first, where the other element's vacancies cost nothing. Each method has its own limits, which are named as in r²SCAN. These are outer bounds, which ignore antisites, the host's other compounds and any that the guest would form. A relaxation volume is by how much the defect would swell a free crystal, from the cell's pressure. The strain energy is roughly what that swelling would take off the solution energy, and hasn't been taken off. A route's highest saddle includes the making of any vacancy, and so is its activation energy in equilibrium, along its easiest direction. Routes and sites that aren't listed aren't compared, and may be lower.", "known_errors": "These solution energies haven't been checked against measurements. Interstitials' barriers in compounds haven't been checked against measurements. In compounds, activation energies were on average 51% off the measured ones, and 9 of 10 were too high. That misses our mark for the values. In tests, a final mesh 1.6 times as dense moved 9 solution energies by 0.03 eV on average (0.9% of their size, and 0.06 eV at most). Cells of twice the size moved 15 solution energies by 0.05 eV on average (1.4% of their size, and 0.19 eV at most). VASP in our DFT code's place moved 9 solution energies by 0.01 eV on average (0.3% of their size, and 0.03 eV at most).", "doubts": ["Some of these results are doubtful; see the notes after them."], "host": {"name": "NbC", "structure": "rock salt", "space_group": "Fm-3m (225)", "r²SCAN lattice constants, Å": [4.482, 4.482, 4.482], "r²SCAN bulk modulus, GPa": 311, "supercell": "128 sites, at least 12.68 Å from their images", "formation energy, eV per atom": {"r²SCAN": -0.69, "PBEsol": -0.63, "RPBE": -0.61, "optB86b-vdW": -0.65}, "r²SCAN mean Bader charges, e": {"Nb": 1.85, "C": -1.85}, "r²SCAN chemical potentials, in eV from the pure elements'": {"Nb-rich (where C vacancies cost nothing)": {"Nb": -1.32, "C": -0.06}, "C-rich": {"Nb": -1.38, "C": 0.0}}}, "sites": {"on the Nb site": {"solution energy, eV": {"against pure Nb": {"r²SCAN": 6.11, "PBEsol": 5.89, "RPBE": 5.86, "optB86b-vdW": 5.97}, "Nb-rich (where C vacancies cost nothing)": {"r²SCAN": 4.78, "optB86b-vdW": 4.79}, "C-rich": {"r²SCAN": 4.72, "optB86b-vdW": 4.66}}, "agreement": "r²SCAN, PBEsol, RPBE and optB86b-vdW put its value against pure Nb from 5.86 to 6.11 eV, a spread of 4% of r²SCAN's value.", "in r²SCAN": {"guest's nearest atoms' distances, Å": {"C": [2.25, 2.25, 2.25, 2.25, 2.25, 2.25]}, "guest's Bader charge, e": 1.78, "guest's Bader volume, Å³": 12.0, "guest's moment, μB": 0.0, "relaxation volume, Å³": 4.8, "those distances in the perfect crystal, Å": {"C": [2.24, 2.24, 2.24, 2.24, 2.24, 2.24]}, "guest's distance from the site, Å": 0.0, "largest move of a host atom, Å": 0.07, "strain energy of the fixed cell, eV": 0.02, "atoms around the guest (x y z from it, Å)": "C 0.00 -2.25 0.00; C -2.25 0.00 0.00; C 0.00 2.25 0.00; C 2.25 0.00 0.00; C 0.00 0.00 2.25; C 0.00 0.00 -2.25; Nb -2.28 -2.28 0.01; Nb 0.02 -2.28 -2.28; Nb -0.01 2.28 2.28; Nb 2.28 -0.01 2.28; Nb -2.28 0.02 -2.28; Nb 2.28 2.28 -0.02; Nb -2.29 0.00 2.29; Nb 2.29 -2.29 0.00; Nb 0.00 -2.29 2.29; Nb -2.29 2.29 0.00; Nb 0.00 2.29 -2.29; Nb 2.29 0.00 -2.29"}}, "on the C site": {"solution energy, eV": {"against pure C": {"r²SCAN": 7.16, "PBEsol": 6.89, "RPBE": 6.92, "optB86b-vdW": 6.95}, "Nb-rich (where C vacancies cost nothing)": {"r²SCAN": 7.09, "optB86b-vdW": 6.83}, "C-rich": {"r²SCAN": 7.16, "optB86b-vdW": 6.95}}, "agreement": "r²SCAN, PBEsol, RPBE and optB86b-vdW put its value against pure C from 6.89 to 7.16 eV, a spread of 4% of r²SCAN's value.", "in r²SCAN": {"guest's nearest atoms' distances, Å": {"Nb": [2.54, 2.54, 2.54, 2.54, 2.54, 2.54], "C": [3.19, 3.19, 3.19, 3.19, 3.19, 3.19, 3.19, 3.19, 3.19, 3.19, 3.19, 3.19]}, "guest's Bader charge, e": -0.7, "guest's Bader volume, Å³": 19.1, "guest's moment, μB": 0.0, "relaxation volume, Å³": 20.4, "those distances in the perfect crystal, Å": {"Nb": [2.24, 2.24, 2.24, 2.24, 2.24, 2.24]}, "guest's distance from the site, Å": 0.0, "largest move of a host atom, Å": 0.3, "strain energy of the fixed cell, eV": 0.28, "atoms around the guest (x y z from it, Å)": "Nb -0.01 -0.01 2.54; Nb 0.01 -2.54 0.01; Nb 0.01 0.01 -2.54; Nb -0.01 2.54 -0.01; Nb -2.54 0.01 0.01; Nb 2.54 -0.01 -0.01; C -2.26 -2.25 0.00; C 2.26 0.00 2.26; C 0.00 -2.25 -2.26; C 0.00 2.26 2.26; C 2.26 2.26 0.00; C -2.26 0.00 -2.26; C 0.00 -2.26 2.26; C 2.26 -2.26 0.00; C -2.26 0.00 2.26; C 2.26 0.00 -2.26; C -2.26 2.26 0.00; C 0.00 2.26 -2.26"}}, "added, as an interstitial": {"solution energy, eV": {"r²SCAN": 11.44, "PBEsol": 11.1, "RPBE": 11.03, "optB86b-vdW": 11.21}, "agreement": "r²SCAN, PBEsol, RPBE and optB86b-vdW put it from 11.03 to 11.44 eV, a spread of 4% of r²SCAN's value.", "in r²SCAN": {"form": "The guest is on a site of C, 0.15 Å from its centre. An atom of C (4.1 Å from the guest) lies off the sites, 1.35 Å from an atom of C.", "guest's nearest atoms' distances, Å": {"Nb": [2.53, 2.54, 2.55, 2.56, 2.56, 2.61], "C": [3.05, 3.05, 3.11, 3.12, 3.18, 3.2, 3.2, 3.23, 3.27, 3.27]}, "guest's Bader charge, e": -0.69, "guest's Bader volume, Å³": 19.3, "guest's moment, μB": 0.0, "relaxation volume, Å³": 30.9, "atoms around the guest (x y z from it, Å)": "Nb 0.01 2.53 -0.16; Nb -2.53 -0.01 -0.14; Nb 0.24 -0.25 2.53; Nb 2.55 -0.02 -0.22; Nb 0.01 -2.55 -0.21; Nb 0.01 -0.02 -2.61; C 0.02 2.20 2.11; C -2.20 -0.03 2.11; C 2.37 0.05 2.01; C -0.07 -2.38 2.01; C -2.25 2.24 -0.15; C 2.27 2.25 -0.15; C -2.25 -2.27 -0.15; C 2.27 -2.28 -0.22; C 0.01 2.23 -2.38; C -2.24 -0.01 -2.38; C 2.26 -0.01 -2.42; C 0.00 -2.27 -2.41", "strain energy of the fixed cell, eV": 0.64}}}, "compared": {"Nb-rich (where C vacancies cost nothing)": {"lowest of these sites": {"r²SCAN": "Nb site", "optB86b-vdW": "Nb site"}, "each route's highest saddle over the guest on its lowest site, eV": {"as an interstitial": {"r²SCAN": 10.93, "optB86b-vdW": 10.76}, "by Nb vacancies": {"r²SCAN": 7.74, "optB86b-vdW": 8.32}, "by C vacancies": {"r²SCAN": 5.52, "optB86b-vdW": 5.22}}, "lowest of these routes": {"r²SCAN": "by C vacancies", "optB86b-vdW": "by C vacancies"}}, "C-rich": {"lowest of these sites": {"r²SCAN": "Nb site", "optB86b-vdW": "Nb site"}, "each route's highest saddle over the guest on its lowest site, eV": {"as an interstitial": {"r²SCAN": 10.99, "optB86b-vdW": 10.89}, "by Nb vacancies": {"r²SCAN": 7.68, "optB86b-vdW": 8.2}, "by C vacancies": {"r²SCAN": 5.71, "optB86b-vdW": 5.6}}, "lowest of these routes": {"r²SCAN": "by C vacancies", "optB86b-vdW": "by C vacancies"}}}, "notes_on_the_results": {"doubts": ["In PBEsol and RPBE, unlike r²SCAN, this ideal crystal would gain by forming vacancies or its elements at any chemical potentials, so they have no values at the limits. In PBEsol that may come only from a slight distortion of the perfect supercell.", "The route as an interstitial has doubts, which its own record lists.", "The route by Nb vacancies has doubts, which its own record lists.", "The route by C vacancies has doubts, which its own record lists."]}, "run_times": ["r²SCAN relaxation of the perfect supercell, in our DFT code (128 atoms): 99 s on 16 vCPUs (AMD EPYC).", "r²SCAN single points at the full cutoff, on the fine mesh with a search for lower electronic states, and on the coarse mesh, in our DFT code (128 atoms): 658 s on 16 vCPUs (AMD EPYC).", "single points in PBEsol, RPBE, optB86b-vdW, in our DFT code (128 atoms): 96 s on 8 vCPUs (AMD EPYC).", "relaxations of a reference crystal or molecule in each functional, in our DFT code, 8 runs (1 to 8 atoms): 4 to 56 s each on 8 vCPUs (AMD EPYC).", "a search for single sites' forms with the learned potential PET-OMat-S 1.0, which only proposes structures, 2 runs (128 atoms): 65 to 72 s each on 4 vCPUs (AMD EPYC).", "r²SCAN relaxations of one site, in our DFT code, 2 runs (128 atoms): 108 to 148 s each on 8 vCPUs (AMD EPYC 9755).", "r²SCAN single points at the full cutoff, on the fine mesh with a search for lower electronic states, and on the coarse mesh, in our DFT code, 9 runs (128 to 129 atoms): 25 to 38 s each on one H100.", "single points in PBEsol, RPBE, optB86b-vdW, in our DFT code, 3 runs (128 to 129 atoms): 10 to 34 s each on one H100.", "a search for forms and paths with the learned potential PET-OMat-S 1.0, which only proposes structures (129 atoms): 1,421 s on 8 vCPUs (AMD EPYC).", "a stretch of the search for the lowest path, which is many r²SCAN relaxations and elastic bands, in our DFT code, 2 runs (129 atoms): 250 to 945 s each on one H100.", "a search for forms and paths with the learned potential PET-MAD-S 1.6, which only proposes structures (129 atoms): 6,333 s on 8 vCPUs (Intel Xeon)."]}